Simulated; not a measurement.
{"film": "amorphous MgAl₂O₄", "gas": "HF", "bond": "Al–O", "reaction": "Al–O + HF → Al–F + H–O", "method": "Plane-wave PAW DFT in VASP 6.6.1, at Γ, in fixed periodic cells with one molecule and no spin. The learned potential PET-MAD, with D3(BJ), proposed paths from each bond's roomiest sides, chose the bonds that DFT repeats, and chose the optimiser's steps. r²SCAN+rVV10 converged every minimum and saddle on its own forces at 400 eV, and relaxed down both sides of each saddle. Vibrations, and the energies that an outcome or a doubt quotes, are also at those settings. The other energies are single points at those structures, at 600 eV and with harder PAW datasets for most non-metals, in r²SCAN+rVV10, r²SCAN, rev-vdW-DF2 and PBE0-D3(BJ), of which the last three may prefer other structures. The top and the products were also tried as a triplet and with opposed spins, in r²SCAN+rVV10.", "cells": "The film is modelled by 6 periodic cells, with no surface, which were chosen from 8 for a low energy and a wide gap. First the learned potential PET-MAD-S 1.6 quenched them from the melt at a median of about 60 K/ps, with springs to keep hot anions from pairing. r²SCAN, in an earlier build of our DFT code, then aged each by keeping whichever of over 100 local disturbances lowered it, and r²SCAN+rVV10 relaxed it to zero stress. This record uses 3 of them, with their atoms relaxed again in VASP.", "atoms_in_a_cell": {"Al": 30, "Mg": 15, "O": 60}, "check_against_measurements": "These reactions missed our check against the literature, which is thin, and covers only H₂O and H₂ at Si–O, Ge–O, Si–Si and Si–N. With zero-point energies, r²SCAN+rVV10's lowest energies of reaction were 0.5 to 1.6 eV under four measured enthalpies, in silica, a sodium silicate and amorphous silicon, with one sign right. That mean error of 1.1 eV, or 530% of their size, misses both our first mark of 35% and the looser 0.3 eV that replaced it. Looking afterwards, we found each measured value between our lowest and typical ones, so these quickly made cells' most strained bonds are probably weaker than those that such measurements see. Only two of three measured orders were right, as H₂ came out harder to free from silicon than from its nitride. Two barriers met their mark of 25% on average, which says little: H₂'s release from silicon was 36% too high, and SiO₂'s typical barrier for H₂O matched a value that a model only extrapolates from the growth of cracks.", "known_errors": "In 14 such reactions of small molecules, all four functionals put the top too low against CCSD(T), by 0.16 to 0.23 eV on average (12 to 18%). So their agreement doesn't bound the error, and a rate may be 10³ to 10⁴ times too high at 25 °C, though tunnelling would raise the true one. Their energies of reaction were 0.03 to 0.05 eV off (4 to 8%). At 26 bonds in films, none of them a sulphide or selenide, our second DFT code agreed in r²SCAN+rVV10 to about 0.01 eV (1 to 2%). So did a 2×2×2 mesh, but for In₂O₃ and silicon's Si–Si, where it was 0.05 to 0.08 eV higher (3 to 13%). The search can miss the molecule's lowest pose near a bond, which leaves a barrier too low. The rest is by the learned potential. In a cell twice as wide, tops moved by 0.05 eV on average (3%) and products by 0.08 eV (13%), mostly down. The choice of random bonds leaves a typical value unsure by about 0.2 eV (11% of a top, and 27% of an energy of reaction), and a lowest value depends on these cells' few most strained bonds. The search is less sure in a film with a metal. In three of six such cases, twice the effort found a top or products 0.3 to 0.4 eV lower (about half the lowest values' mean size). It moved medians by up to 0.4 eV (45% of their mean size) for H₂O, and by up to 1.9 eV (160%) for HBr in Al₂O₃, so a large molecule's typical values in a dense film mean little.", "definitions": "The molecule H–Y splits across one of the film's bonds M–X, to give M–Y and X–H. Here M is Al, X is O, and Y is the molecule's F. At a metal, Y usually ends among several cations, of which M is only one and needn't be the nearest, so a film's different bonds can give much the same products. Energies over the free gas include the strain of making room in a cell of fixed volume, which a surface would spare, and which can outweigh the bonds' own energies in a dense film or for a large molecule. The molecule reacts alone, inside the film. A second molecule, a surface, a charge or a radical can lower the barrier greatly. Other reactions, as where H goes to an atom that isn't bonded to M, weren't searched, and may be easier or end lower. These products too may lie lower once they have moved further apart. The top is the path's highest saddle, and the barrier counts from the lowest minimum found before it, which is usually the intact molecule near the bond or bound to M. Its way through the film to that minimum isn't included, and may be the slower step. The potential also proposed other forms of the molecule and of the products near the path's two ends, and the ways between those and the path weren't followed. The energy of reaction is that of the products' lowest form found. Where the film relaxed lower once the gas was taken away, energies count from that. Rates are for one bond, by harmonic transition-state theory, with no tunnelling or back reaction. Only the molecule, M, X and X's own H vibrate, none more softly than 60 cm⁻¹. A prefactor goes with the barrier as given, and so holds the zero-point term. The rate at 1 bar is the rate once there times the chance that a molecule is there, in equilibrium with an ideal gas, and free energies have each gas at 1 bar. The film needn't last at these temperatures.", "search": "The cells have 396 such bonds. The potential searched 24 at random, and 24 more whose tops or products were their cell's lowest in a quicker look at the rest. At the random ones it found the molecule falling apart once it was put there at 10, the molecule splitting at another bond first at 5, products that didn't last at 4, no path at 3 and a saddle at 2. Those counts aren't DFT's.", "summary_eV": {"the lowest top over the free gas": {"r²SCAN+rVV10": -0.5, "r²SCAN": -0.32, "rev-vdW-DF2": -0.35, "PBE0-D3(BJ)": -0.37, "note": "Of the 6 bonds studied, the molecule falls apart with no barrier once it's put there at 4. The lowest start with no barrier lies about 0.1 eV over the free gas, in r²SCAN+rVV10. By the potential, the molecule splits at another bond first at 5 of 24 random bonds, so it may have easier ways to react. M and X stay bonded. The path's own end is only 0.18 eV under its top, so the way on to the products' lowest form may pass higher."}, "the barrier at the bond with the lowest top": {"r²SCAN+rVV10": 0.12, "r²SCAN": 0.11, "rev-vdW-DF2": 0.13, "PBE0-D3(BJ)": 0.11, "note": "Of the 6 bonds studied, the molecule falls apart with no barrier once it's put there at 4. By the potential, the molecule splits at another bond first at 5 of 24 random bonds, so it may have easier ways to react. M and X stay bonded. The path's own end is only 0.18 eV under its top, so the way on to the products' lowest form may pass higher."}, "the lowest energy of reaction": {"r²SCAN+rVV10": -2.19, "r²SCAN": -2.01, "rev-vdW-DF2": -1.87, "PBE0-D3(BJ)": -2.06, "note": "M and X stay bonded. With the gas taken from the path's start, the film relaxes to a form 0.42 eV over its first, so energies over the bare film may be too high by as much."}, "a typical top over the free gas": {"note": "Of the 3 typical bonds studied, the molecule falls apart with no barrier once it's put there at 3."}, "a typical barrier": {"note": "None is given at a metal, where it would mostly measure dragging a bound molecule from another cation to a crowded bond."}, "a typical energy of reaction": {"r²SCAN+rVV10": -0.48, "r²SCAN": -0.29, "rev-vdW-DF2": -0.23, "PBE0-D3(BJ)": -0.34, "note": "It's over 3 bonds. The potential found a path of this reaction's own at only 12 of 24 random bonds. M and X stay bonded at 3 of them. A doubt at one of them: With the gas taken from the path's start, the film relaxes to a form 1.02 eV over its first, so energies over the bare film may be too high by as much."}}, "methods_agree_on": {"the sign of the lowest energy of reaction": true, "the sign of a typical energy of reaction": true, "the order of the bonds' tops": true, "the order of their energies of reaction": true}, "bonds": [{"cell": 2, "atoms_M_and_X": [10, 78], "chosen_for": "low products", "outcome": "Once put beside the bond, the molecule falls apart with no barrier. It was let go from a structure that the potential had relaxed with the molecule held together, which is no minimum, and which r²SCAN+rVV10 at 400 eV puts about 0.1 eV over the free gas. M and X stay bonded in the products.", "over_the_free_gas_and_the_bare_film_eV": {"products": {"r²SCAN+rVV10": -2.19, "r²SCAN": -2.01, "rev-vdW-DF2": -1.87, "PBE0-D3(BJ)": -2.06}}, "r²SCAN+rVV10": {"zero-point_energies_to_add_eV": {"products": 0.11}, "bare_film": {"M's_neighbours_Å": "O 1.69, O 1.75, O 1.79, O 1.82", "X's_neighbours_Å": "Al 1.75, Al 1.89, Mg 1.98", "angles_at_X_from_M_degrees": [96, 132], "distances_Å": {"M–X": 1.75}, "Bader_charges": {"M": 2.47, "X": -1.66}, "gap_at_Γ_eV": {"r²SCAN+rVV10": 4.19, "PBE0-D3(BJ)": 6.06}}, "products": {"distances_Å": {"M–X": 1.76, "M–Y": 2.11, "Y–H": 2.76, "X–H": 0.99}, "Bader_charges": {"M": 2.5, "X": -1.53, "Y": -0.91, "H": 0.65}, "Y's_neighbours_Å": "Mg 1.98, Mg 2.04, Al 2.11, Al 2.25", "other_bonds_changed": {"made": {"Al–F(Y)": 1, "Al–O(X)": 1, "Mg–F(Y)": 2}, "parted": {"Al–O(X)": 1, "Mg–O(X)": 1}}, "gap_at_Γ_eV": {"r²SCAN+rVV10": 4.36, "PBE0-D3(BJ)": 6.24}}, "atoms_about_M_in_the_products_Å": "Al(M) 0.00 0.00 0.00; O 1.56 -0.55 -0.38; O(X) -0.36 1.45 0.92; O -1.26 -0.38 -1.24; O -0.68 -1.03 1.40; F(Y) 0.44 1.38 -1.53; H(H) -1.10 2.05 0.65; O 0.30 -2.73 -0.98; Al -2.24 -0.27 1.89; Al -1.21 -2.12 -1.71; Al -1.69 1.12 -2.21; Mg 3.10 0.60 -0.50; Al -0.12 1.89 2.80; O -3.37 0.29 0.68; O 1.25 0.85 3.11; Mg 1.47 3.07 -1.38; O -1.82 1.08 3.00; O -1.73 2.81 -1.64; O 1.38 -0.68 -3.49; Mg 0.94 1.30 -3.51; O -1.02 0.97 -3.80; O -2.49 3.04 1.20; O 0.14 3.55 2.18; O 3.16 2.04 -2.16; Mg -3.37 3.08 -0.59; O 0.57 3.34 -3.17; Al -1.36 4.31 1.72", "rates": {"25 °C": {"free_energy_of_reaction_eV": -1.66}, "400 °C": {"free_energy_of_reaction_eV": -1.07}, "900 °C": {"free_energy_of_reaction_eV": -0.3}}}, "doubts": ["Some of these results are doubtful; see the notes after them."], "notes_on_the_results": {"doubts": ["With the gas taken from the path's start, the film relaxes to a form 0.42 eV over its first, so energies over the bare film may be too high by as much."]}}, {"cell": 2, "atoms_M_and_X": [13, 105], "chosen_for": "a low top", "outcome": "The path has one saddle. The molecule rests on another atom than M, and the barrier includes its move from there, where it may split more easily. With the rest of the film held, the reacting atoms have no unstable vibration at the top, so their softest stands in for it, and any rate is rougher. The products' lowest form is 0.11 eV under the path's own end. M and X stay bonded in the products.", "over_the_free_gas_and_the_bare_film_eV": {"before the top": {"r²SCAN+rVV10": -0.62, "r²SCAN": -0.43, "rev-vdW-DF2": -0.48, "PBE0-D3(BJ)": -0.48}, "top": {"r²SCAN+rVV10": -0.5, "r²SCAN": -0.32, "rev-vdW-DF2": -0.35, "PBE0-D3(BJ)": -0.37}, "products": {"r²SCAN+rVV10": -0.81, "r²SCAN": -0.63, "rev-vdW-DF2": -0.63, "PBE0-D3(BJ)": -0.69}}, "barrier_eV": {"r²SCAN+rVV10": 0.12, "r²SCAN": 0.11, "rev-vdW-DF2": 0.13, "PBE0-D3(BJ)": 0.11}, "r²SCAN+rVV10": {"zero-point_energies_to_add_eV": {"before the top": 0.06, "top": 0.05, "products": 0.1}, "bare_film": {"M's_neighbours_Å": "O 1.76, O 1.81, O 1.82, O 1.82", "X's_neighbours_Å": "Al 1.76, Al 1.85, Mg 2.01", "angles_at_X_from_M_degrees": [109, 151], "distances_Å": {"M–X": 1.76}, "Bader_charges": {"M": 2.48, "X": -1.66}, "gap_at_Γ_eV": {"r²SCAN+rVV10": 4.19, "PBE0-D3(BJ)": 6.06}}, "before the top": {"distances_Å": {"M–X": 1.8, "M–Y": 2.91, "Y–H": 1.02, "X–H": 1.43}, "Bader_charges": {"M": 2.48, "X": -1.62, "Y": -0.82, "H": 0.72}, "Y's_neighbours_Å": "H 1.02, Mg 2.28", "other_bonds_changed": {"made": {"Mg–F(Y)": 1}}, "gap_at_Γ_eV": {"r²SCAN+rVV10": 4.32, "PBE0-D3(BJ)": 6.17}}, "top": {"distances_Å": {"M–X": 1.88, "M–Y": 2.43, "Y–H": 1.36, "X–H": 1.06}, "Bader_charges": {"M": 2.49, "X": -1.58, "Y": -0.85, "H": 0.68}, "other_bonds_changed": {"made": {"Mg–F(Y)": 1}}, "gap_at_Γ_eV": {"r²SCAN+rVV10": 4.24, "PBE0-D3(BJ)": 6.1}}, "products": {"distances_Å": {"M–X": 1.95, "M–Y": 1.79, "Y–H": 3.39, "X–H": 1.02}, "Bader_charges": {"M": 2.52, "X": -1.55, "Y": -0.88, "H": 0.63}, "Y's_neighbours_Å": "Al 1.79, Mg 2.08", "other_bonds_changed": {"made": {"Mg–O": 1, "Mg–F(Y)": 1}}, "gap_at_Γ_eV": {"r²SCAN+rVV10": 4.21, "PBE0-D3(BJ)": 6.08}}, "atoms_about_M_at_the_top_Å": "Al(M) 0.00 0.00 0.00; O 1.00 -1.28 0.75; O -0.97 0.73 1.32; O -1.32 -1.01 -0.74; O(X) 1.30 1.16 -0.72; H(H) 1.06 0.73 -1.66; F(Y) 0.50 -0.30 -2.36; O -0.98 2.39 -0.58; Mg -2.52 -0.56 1.05; Al 0.72 3.02 -0.37; Mg -1.48 -0.55 -2.69; O -1.48 1.41 -3.07; Mg 3.30 1.66 -1.10; O 2.26 -2.63 -1.89; O 2.32 3.27 0.38; O 2.91 2.19 -2.95; O -1.18 -1.58 -4.34", "rates": {"25 °C": {"log10_prefactor_per_s": 12.5, "log10_rate_once_there_per_s": 10.6, "log10_rate_at_1_bar_per_s": 10.6, "its_range_over_the_methods": [10.0, 10.6], "free_energy_of_reaction_eV": -0.29}, "400 °C": {"log10_prefactor_per_s": 12.6, "log10_rate_once_there_per_s": 11.7, "log10_rate_at_1_bar_per_s": 8.7, "its_range_over_the_methods": [7.3, 8.7], "free_energy_of_reaction_eV": 0.31}, "900 °C": {"log10_prefactor_per_s": 12.6, "log10_rate_once_there_per_s": 12.1, "log10_rate_at_1_bar_per_s": 7.2, "its_range_over_the_methods": [6.4, 7.2], "free_energy_of_reaction_eV": 1.08}}}, "doubts": ["Some of these results are doubtful; see the notes after them."], "notes_on_the_results": {"doubts": ["The path's own end is only 0.18 eV under its top, so the way on to the products' lowest form may pass higher."]}}, {"cell": 2, "atoms_M_and_X": [23, 103], "chosen_for": "being typical", "outcome": "Once put beside the bond, the molecule falls apart with no barrier. It was let go from a structure that the potential had relaxed with the molecule held together, which is no minimum, and which r²SCAN+rVV10 at 400 eV puts about 1.4 eV over the free gas. M and X stay bonded in the products.", "over_the_free_gas_and_the_bare_film_eV": {"products": {"r²SCAN+rVV10": -0.5, "r²SCAN": -0.29, "rev-vdW-DF2": -0.31, "PBE0-D3(BJ)": -0.31}}, "r²SCAN+rVV10": {"zero-point_energies_to_add_eV": {"products": 0.13}, "bare_film": {"M's_neighbours_Å": "O 1.70, O 1.76, O 1.77, O 1.78", "X's_neighbours_Å": "Al 1.77, Mg 2.00, Mg 2.09, Mg 2.12", "angles_at_X_from_M_degrees": [104, 115, 128], "distances_Å": {"M–X": 1.77}, "Bader_charges": {"M": 2.47, "X": -1.65}, "gap_at_Γ_eV": {"r²SCAN+rVV10": 4.19, "PBE0-D3(BJ)": 6.06}}, "products": {"distances_Å": {"M–X": 1.91, "M–Y": 2.14, "Y–H": 1.93, "X–H": 0.97}, "Bader_charges": {"M": 2.49, "X": -1.49, "Y": -0.92, "H": 0.62}, "Y's_neighbours_Å": "Al 1.89, Mg 2.11, Al 2.14", "other_bonds_changed": {"made": {"Al–F(Y)": 1, "Mg–O": 1, "Mg–F(Y)": 1}, "parted": {"Mg–O": 1, "Mg–O(X)": 1}}, "gap_at_Γ_eV": {"r²SCAN+rVV10": 4.23, "PBE0-D3(BJ)": 6.09}}, "atoms_about_M_in_the_products_Å": "Al(M) 0.00 0.00 0.00; O -1.14 -1.12 0.67; O -0.81 0.27 -1.55; O -0.08 1.74 0.49; O(X) 1.55 -1.08 0.28; F(Y) 1.71 0.92 -0.91; H(H) 2.32 -0.48 0.27; Al 1.70 2.01 0.63; Mg -1.18 2.23 -1.30; Mg -2.73 -0.44 -1.16; O 2.28 0.85 1.83; Al -0.62 -2.91 0.77; Mg 1.80 -1.14 2.37; O 0.22 -3.12 -0.80; O 0.51 -2.60 2.21; Mg 2.57 -0.31 -2.40; Mg 2.27 -2.89 -0.44; O 1.24 0.72 -3.45; O 2.96 2.99 -0.15; O 3.57 -2.15 -1.85; O 4.11 0.84 -1.89; O 1.91 3.36 -2.50; Al 3.53 2.60 -1.89; O 4.22 -2.29 0.65", "rates": {"25 °C": {"free_energy_of_reaction_eV": 0.05}, "400 °C": {"free_energy_of_reaction_eV": 0.64}, "900 °C": {"free_energy_of_reaction_eV": 1.4}}}}, {"cell": 2, "atoms_M_and_X": [25, 56], "chosen_for": "a low top", "outcome": "The path has one saddle. The barrier counts from another minimum of the molecule's, which lies 0.16 eV under the path's start. That minimum was found close by in another search, which may not be among these runs. The molecule rests on another atom than M, and the barrier includes its move from there, where it may split more easily. The products' lowest form is 0.13 eV under the path's own end. M and X stay bonded in the products.", "over_the_free_gas_and_the_bare_film_eV": {"before the top": {"r²SCAN+rVV10": -0.62, "r²SCAN": -0.43, "rev-vdW-DF2": -0.48, "PBE0-D3(BJ)": -0.48}, "top": {"r²SCAN+rVV10": -0.31, "r²SCAN": -0.11, "rev-vdW-DF2": -0.16, "PBE0-D3(BJ)": -0.17}, "products": {"r²SCAN+rVV10": -1.42, "r²SCAN": -1.22, "rev-vdW-DF2": -1.19, "PBE0-D3(BJ)": -1.26}}, "barrier_eV": {"r²SCAN+rVV10": 0.31, "r²SCAN": 0.32, "rev-vdW-DF2": 0.32, "PBE0-D3(BJ)": 0.31}, "r²SCAN+rVV10": {"zero-point_energies_to_add_eV": {"before the top": 0.06, "top": 0.04, "products": 0.11}, "top's_imaginary_wavenumber_with_the_rest_of_the_film_held_per_cm": 242, "bare_film": {"M's_neighbours_Å": "O 1.74, O 1.84, O 1.89, O 1.91, O 1.91", "X's_neighbours_Å": "Al 1.75, Al 1.84, Mg 1.99", "angles_at_X_from_M_degrees": [94, 141], "distances_Å": {"M–X": 1.84}, "Bader_charges": {"M": 2.49, "X": -1.64}, "gap_at_Γ_eV": {"r²SCAN+rVV10": 4.19, "PBE0-D3(BJ)": 6.06}}, "before the top": {"distances_Å": {"M–X": 1.84, "M–Y": 3.57, "Y–H": 1.03, "X–H": 3.91}, "Bader_charges": {"M": 2.49, "X": -1.64, "Y": -0.82, "H": 0.71}, "Y's_neighbours_Å": "H 1.03, Mg 2.26", "other_bonds_changed": {"made": {"Mg–F(Y)": 1}}, "gap_at_Γ_eV": {"r²SCAN+rVV10": 4.31, "PBE0-D3(BJ)": 6.17}}, "top": {"distances_Å": {"M–X": 1.86, "M–Y": 2.75, "Y–H": 0.96, "X–H": 1.95}, "Bader_charges": {"M": 2.49, "X": -1.63, "Y": -0.83, "H": 0.76}, "gap_at_Γ_eV": {"r²SCAN+rVV10": 4.15, "PBE0-D3(BJ)": 6.01}}, "products": {"distances_Å": {"M–X": 2.08, "M–Y": 1.78, "Y–H": 3.58, "X–H": 0.98}, "Bader_charges": {"M": 2.52, "X": -1.49, "Y": -0.88, "H": 0.62}, "Y's_neighbours_Å": "Al 1.78, Mg 2.00", "other_bonds_changed": {"made": {"Mg–F(Y)": 1}}, "gap_at_Γ_eV": {"r²SCAN+rVV10": 4.02, "PBE0-D3(BJ)": 5.88}}, "atoms_about_M_at_the_top_Å": "Al(M) 0.00 0.00 0.00; O -1.48 -0.91 -0.06; O(X) 0.24 0.56 -1.76; O 1.37 -1.28 -0.10; O 0.16 -0.13 1.88; O 0.80 1.71 0.32; H(H) -1.44 1.53 -1.57; Al 1.62 1.59 -1.35; F(Y) -2.01 1.68 -0.82; Al 1.57 1.25 1.89; Al -1.88 -1.42 -1.68; Mg -1.88 -1.28 1.84; Al 0.80 -2.70 -0.98; O -0.36 -2.22 -2.17; Mg -0.50 3.27 0.64; Mg -0.56 0.42 -3.66; O -2.27 -0.32 -2.98; O -2.33 3.01 1.45; O 1.64 3.09 -2.16; O -0.71 4.03 -1.14; O -0.84 2.46 -3.60; Al 0.03 3.63 -2.70; O -3.51 2.36 -3.56", "rates": {"25 °C": {"log10_prefactor_per_s": 13.2, "log10_rate_once_there_per_s": 8.0, "log10_rate_at_1_bar_per_s": 8.0, "its_range_over_the_methods": [7.2, 8.0], "free_energy_of_reaction_eV": -0.89}, "400 °C": {"log10_prefactor_per_s": 13.5, "log10_rate_once_there_per_s": 11.2, "log10_rate_at_1_bar_per_s": 8.0, "its_range_over_the_methods": [6.6, 8.0], "free_energy_of_reaction_eV": -0.32}, "900 °C": {"log10_prefactor_per_s": 13.6, "log10_rate_once_there_per_s": 12.3, "log10_rate_at_1_bar_per_s": 7.3, "its_range_over_the_methods": [6.5, 7.3], "free_energy_of_reaction_eV": 0.42}}}}, {"cell": 3, "atoms_M_and_X": [13, 63], "chosen_for": "being typical", "outcome": "Once put beside the bond, the molecule falls apart with no barrier. It was let go from a structure that the potential had relaxed with the molecule held together, which is no minimum, and which r²SCAN+rVV10 at 400 eV puts about 0.6 eV over the free gas. The products' lowest form is 0.09 eV under the path's own end. M and X stay bonded in the products.", "over_the_free_gas_and_the_bare_film_eV": {"products": {"r²SCAN+rVV10": -0.59, "r²SCAN": -0.4, "rev-vdW-DF2": -0.35, "PBE0-D3(BJ)": -0.46}}, "r²SCAN+rVV10": {"zero-point_energies_to_add_eV": {"products": 0.13}, "bare_film": {"M's_neighbours_Å": "O 1.73, O 1.75, O 1.78, O 1.81", "X's_neighbours_Å": "Al 1.73, Al 1.83, Mg 2.14, Mg 2.31", "angles_at_X_from_M_degrees": [118, 127, 130], "distances_Å": {"M–X": 1.73}, "Bader_charges": {"M": 2.48, "X": -1.68}, "gap_at_Γ_eV": {"r²SCAN+rVV10": 3.99, "PBE0-D3(BJ)": 5.84}}, "products": {"distances_Å": {"M–X": 1.82, "M–Y": 1.82, "Y–H": 3.05, "X–H": 0.99}, "Bader_charges": {"M": 2.51, "X": -1.51, "Y": -0.9, "H": 0.6}, "Y's_neighbours_Å": "Al 1.82, Mg 2.02", "other_bonds_changed": {"made": {"Al–O": 1, "Mg–F(Y)": 1}, "parted": {"Mg–O(X)": 2}}, "gap_at_Γ_eV": {"r²SCAN+rVV10": 4.18, "PBE0-D3(BJ)": 6.03}}, "atoms_about_M_in_the_products_Å": "Al(M) 0.00 0.00 0.00; O 1.21 -1.08 0.68; O 0.46 1.68 0.49; F(Y) 0.78 0.24 -1.63; O(X) -1.38 -0.64 -1.01; O -1.41 -0.03 1.34; H(H) -2.14 -0.05 -0.77; Al 1.62 1.65 1.89; Mg -1.86 -2.37 0.88; Al -2.74 1.15 1.15; Mg 0.16 -0.65 -3.34; Al -2.34 -1.82 -2.06; O -3.50 1.20 -0.49; O 3.51 0.54 -1.25; O 1.95 -1.83 -2.76; O -0.93 -2.39 -2.97; O -1.04 0.98 -3.69; Mg -2.70 1.50 -2.51; Al 2.96 -0.31 -2.72; O -2.95 -2.79 -0.78; O -3.31 -0.45 -2.55; O 2.00 0.66 -3.91; Mg -4.91 -0.23 -1.36", "rates": {"25 °C": {"free_energy_of_reaction_eV": -0.04}, "400 °C": {"free_energy_of_reaction_eV": 0.54}, "900 °C": {"free_energy_of_reaction_eV": 1.3}}}}, {"cell": 3, "atoms_M_and_X": [20, 77], "chosen_for": "being typical", "outcome": "Once put beside the bond, the molecule falls apart with no barrier. It was let go from a structure that the potential had relaxed with the molecule held together, which is no minimum, and which r²SCAN+rVV10 at 400 eV puts about 1.2 eV over the free gas. M and X stay bonded in the products.", "over_the_free_gas_and_the_bare_film_eV": {"products": {"r²SCAN+rVV10": -0.37, "r²SCAN": -0.19, "rev-vdW-DF2": -0.04, "PBE0-D3(BJ)": -0.24}}, "r²SCAN+rVV10": {"zero-point_energies_to_add_eV": {"products": 0.11}, "bare_film": {"M's_neighbours_Å": "O 1.74, O 1.77, O 1.78, O 1.83", "X's_neighbours_Å": "Al 1.74, Al 1.90, Mg 2.01", "angles_at_X_from_M_degrees": [94, 122], "distances_Å": {"M–X": 1.74}, "Bader_charges": {"M": 2.48, "X": -1.65}, "gap_at_Γ_eV": {"r²SCAN+rVV10": 3.99, "PBE0-D3(BJ)": 5.84}}, "products": {"distances_Å": {"M–X": 1.79, "M–Y": 1.98, "Y–H": 2.41, "X–H": 0.97}, "Bader_charges": {"M": 2.51, "X": -1.5, "Y": -0.9, "H": 0.64}, "Y's_neighbours_Å": "Al 1.98, Mg 2.04, Mg 2.14", "other_bonds_changed": {"made": {"Mg–O": 2, "Mg–F(Y)": 2}, "parted": {"Mg–O": 1, "Mg–O(X)": 1}}, "gap_at_Γ_eV": {"r²SCAN+rVV10": 3.94, "PBE0-D3(BJ)": 5.8}}, "atoms_about_M_in_the_products_Å": "Al(M) 0.00 0.00 0.00; O -1.37 -0.42 1.07; O(X) 0.20 1.76 -0.26; O 1.09 -1.50 -0.09; O -0.87 0.10 -1.67; F(Y) 1.45 0.40 1.29; H(H) 0.65 2.43 0.27; Al -0.85 2.10 -1.75; Al -1.04 -1.93 2.03; Mg 2.03 -1.59 1.83; O 3.12 0.40 -0.88; O 0.41 -1.56 2.92; O -2.36 2.36 -0.81; O 1.15 1.68 -2.84; Al 2.53 1.93 -1.77; Mg 2.47 1.77 2.41; O 1.03 1.26 3.55; O 2.43 3.32 -0.68; Al 4.26 0.39 0.58; O -0.22 3.89 -1.88; O 3.83 -0.61 1.99; O 1.45 3.54 2.43; Al 1.46 4.74 -1.23; O 0.26 5.30 0.05", "rates": {"25 °C": {"free_energy_of_reaction_eV": 0.16}, "400 °C": {"free_energy_of_reaction_eV": 0.73}, "900 °C": {"free_energy_of_reaction_eV": 1.46}}}, "doubts": ["Some of these results are doubtful; see the notes after them."], "notes_on_the_results": {"doubts": ["With the gas taken from the path's start, the film relaxes to a form 1.02 eV over its first, so energies over the bare film may be too high by as much."]}}], "run_times": ["r²SCAN+rVV10 relaxation of the film alone, in VASP, 3 runs (105 atoms): 123 to 134 s each on 16 vCPUs (AMD EPYC, Intel Xeon).", "a search for the reaction's paths with the learned potential PET-MAD and D3(BJ), 3 runs (107 atoms): 5,561 to 14,067 s each on 8 vCPUs (AMD EPYC, Intel Xeon).", "r²SCAN+rVV10 search for the saddle and its two sides, in VASP, with the learned potential PET-MAD choosing the steps, 6 runs (107 atoms): 411 to 976 s each on 16 vCPUs (AMD EPYC, Intel Xeon).", "r²SCAN+rVV10 relaxation of the products, in VASP, with the learned potential PET-MAD choosing the steps, 6 runs (107 atoms): 131 to 353 s each on 16 vCPUs (AMD EPYC, Intel Xeon).", "single points in r²SCAN+rVV10, then rev-vdW-DF2, then r²SCAN, then PBE0-D3(BJ), in VASP, 13 runs (2 to 107 atoms): 238 to 1,831 s each on 16 vCPUs (AMD EPYC, Intel Xeon).", "r²SCAN+rVV10 vibrations of the reacting atoms, by finite differences, in VASP, 16 runs (105 to 107 atoms): 415 to 1,405 s each on 16 vCPUs (AMD EPYC, Intel Xeon).", "r²SCAN+rVV10 single points with no spin, opposed spins and as a triplet, in VASP, 8 runs (107 atoms): 326 to 1,570 s each on 16 vCPUs (AMD EPYC, Intel Xeon).", "r²SCAN+rVV10 relaxation of the film once the gas is taken out, in VASP, with the learned potential PET-MAD choosing the steps, 6 runs (105 atoms): 163 to 630 s each on 16 vCPUs (AMD EPYC).", "r²SCAN+rVV10 relaxation and vibrations of the free gas, in VASP (2 atoms): 341 s on 16 vCPUs (Intel Xeon)."]}